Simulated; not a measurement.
{"formula": "KH7C3O3", "space_group": "C2/m", "property": "infrared spectrum", "method": {"name": "r²SCAN+rVV10, from the harmonic vibrations at Γ and the Born charges, with the response to a field in r²SCAN", "program": "dft", "known_error": "In our tests of r²SCAN on 200 measured infrared and Raman lines of 41 crystals, half of the frequencies were within 1.6% and nine in ten within 7%, soft ones worst, but no intensity was compared with a measurement."}, "notes": ["By symmetry, the optical modes are 23Ag + 19Bg, seen in Raman spectra alone; and 18Au + 21Bu, seen in infrared spectra alone.", "Only a few kinds of bond are examined in naming a mode's motion, so it may also stretch others.", "The lines are at their harmonic, transverse frequencies. Stability away from Γ wasn't calculated. Intensities are areas, averaged over directions and for a mole of the formula as it's written. A relative one has the largest as 100, and is null where symmetry forbids the line. Brackets give the direction of the field that is absorbed. Only the main shares of the kinetic energy are given.", "The remaining notes are on the crystal's structure and ground state.", "The gap in r²SCAN+rVV10 is typically 20 to 30% too narrow, by our tests."], "caution": "Some of these results are doubtful; see the notes after them.", "structure": {"cell": {"a": 7.339, "b": 7.347, "c": 8.872, "beta": 92.93}, "sites": [["K", "4i", 0.213, 0, 0.4367], ["H", "4i", 0.3718, 0, 0.9247], ["H", "8j", 0.0129, 0.3215, 0.6821], ["H", "8j", 0.0893, 0.1648, 0.9035], ["H", "8j", 0.2249, 0.2107, 0.1624], ["C", "4i", 0.2988, 0, 0.8116], ["C", "8j", 0.1834, 0.1732, 0.8108], ["O", "4i", 0.4205, 0, 0.6956], ["O", "8j", 0.0863, 0.2022, 0.6709]], "relaxed_in": "r²SCAN+rVV10", "starting_structure": "a measured one from the Crystallography Open Database"}, "values": {"infrared_active_lines": 39, "strongest_line_cm-1": 2267, "its_intensity_km_per_mol": 5170, "total_intensity_km_per_mol": 10923, "highest_polar_longitudinal_frequency_cm-1": 2956, "lines": [{"frequency_cm-1": 59, "symmetry": "Bg", "relative_intensity": null, "raman_active": true, "kinetic_energy": "C 49%, O 40%", "motion": "shifts C₃H₇O₃ groups"}, {"frequency_cm-1": 87, "symmetry": "Ag", "relative_intensity": null, "raman_active": true, "kinetic_energy": "C 44%, O 41%", "motion": "shifts C₃H₇O₃ groups"}, {"frequency_cm-1": 99, "symmetry": "Au (∥ b)", "relative_intensity": 0, "raman_active": false, "kinetic_energy": "K 42%, O 29%, C 22%"}, {"frequency_cm-1": 104, "symmetry": "Bg", "relative_intensity": null, "raman_active": true, "kinetic_energy": "K 61%, O 36%"}, {"frequency_cm-1": 117, "symmetry": "Ag", "relative_intensity": null, "raman_active": true, "kinetic_energy": "K 40%, O 34%, C 22%", "motion": "shifts C₃H₇O₃ groups"}, {"frequency_cm-1": 125, "symmetry": "Bu (⊥ b)", "relative_intensity": 0, "raman_active": false, "kinetic_energy": "K 51%, C 23%, O 19%"}, {"frequency_cm-1": 140, "symmetry": "Ag", "relative_intensity": null, "raman_active": true, "kinetic_energy": "K 78%"}, {"frequency_cm-1": 161, "symmetry": "Ag", "relative_intensity": null, "raman_active": true, "kinetic_energy": "K 54%, O 24%, C 18%"}, {"frequency_cm-1": 166, "symmetry": "Au (∥ b)", "relative_intensity": 0, "raman_active": false, "kinetic_energy": "O 68%, C 22%", "motion": "turns C₃H₇O₃ groups"}, {"frequency_cm-1": 167, "symmetry": "Bg", "relative_intensity": null, "raman_active": true, "kinetic_energy": "O 37%, C 36%, H 26%", "motion": "turns C₃H₇O₃ groups"}, {"frequency_cm-1": 189, "symmetry": "Bg", "relative_intensity": null, "raman_active": true, "kinetic_energy": "O 57%, K 35%"}, {"frequency_cm-1": 192, "symmetry": "Bu (⊥ b)", "relative_intensity": 1, "raman_active": false, "kinetic_energy": "K 45%, O 40%"}, {"frequency_cm-1": 194, "symmetry": "Au (∥ b)", "relative_intensity": 0, "raman_active": false, "kinetic_energy": "O 48%, K 23%, C 21%", "motion": "turns C₃H₇O₃ groups"}, {"frequency_cm-1": 195, "symmetry": "Bg", "relative_intensity": null, "raman_active": true, "kinetic_energy": "O 41%, C 34%, H 23%", "motion": "bends C₃H₇O₃ groups"}, {"frequency_cm-1": 197, "symmetry": "Ag", "relative_intensity": null, "raman_active": true, "kinetic_energy": "O 77%", "motion": "turns C₃H₇O₃ groups"}, {"frequency_cm-1": 200, "symmetry": "Au (∥ b)", "relative_intensity": 1, "raman_active": false, "kinetic_energy": "H 35%, C 34%, O 28%", "motion": "bends C₃H₇O₃ groups"}, {"frequency_cm-1": 213, "symmetry": "Bu (⊥ b)", "relative_intensity": 1, "raman_active": false, "kinetic_energy": "O 48%, K 39%"}, {"frequency_cm-1": 236, "symmetry": "Bu (⊥ b)", "relative_intensity": 0, "raman_active": false, "kinetic_energy": "O 88%", "motion": "bends C₃H₇O₃ groups"}, {"frequency_cm-1": 245, "symmetry": "Ag", "relative_intensity": null, "raman_active": true, "kinetic_energy": "O 77%", "motion": "bends C₃H₇O₃ groups"}, {"frequency_cm-1": 353, "symmetry": "Ag", "relative_intensity": null, "raman_active": true, "kinetic_energy": "H 38%, O 32%, C 30%", "motion": "bends C₃H₇O₃ groups"}, {"frequency_cm-1": 353, "symmetry": "Bu (⊥ b)", "relative_intensity": 0, "raman_active": false, "kinetic_energy": "H 38%, O 33%, C 29%", "motion": "bends C₃H₇O₃ groups"}, {"frequency_cm-1": 431, "symmetry": "Ag", "relative_intensity": null, "raman_active": true, "kinetic_energy": "O 61%, H 23%, C 15%", "motion": "bends C₃H₇O₃ groups"}, {"frequency_cm-1": 432, "symmetry": "Bu (⊥ b)", "relative_intensity": 1, "raman_active": false, "kinetic_energy": "O 60%, H 24%, C 15%", "motion": "bends C₃H₇O₃ groups"}, {"frequency_cm-1": 433, "symmetry": "Bg", "relative_intensity": null, "raman_active": true, "kinetic_energy": "O 79%", "motion": "bends C₃H₇O₃ groups"}, {"frequency_cm-1": 446, "symmetry": "Au (∥ b)", "relative_intensity": 5, "raman_active": false, "kinetic_energy": "O 79%", "motion": "bends C₃H₇O₃ groups"}, {"frequency_cm-1": 541, "symmetry": "Bg", "relative_intensity": null, "raman_active": true, "kinetic_energy": "O 40%, C 37%, H 23%", "motion": "bends C₃H₇O₃ groups"}, {"frequency_cm-1": 542, "symmetry": "Au (∥ b)", "relative_intensity": 2, "raman_active": false, "kinetic_energy": "O 39%, C 38%, H 24%", "motion": "bends C₃H₇O₃ groups"}, {"frequency_cm-1": 781, "symmetry": "Bu (⊥ b)", "relative_intensity": 0, "raman_active": false, "kinetic_energy": "C 62%, H 23%", "motion": "stretches C–C symmetrically"}, {"frequency_cm-1": 786, "symmetry": "Ag", "relative_intensity": null, "raman_active": true, "kinetic_energy": "C 63%, H 24%", "motion": "stretches C–C symmetrically"}, {"frequency_cm-1": 805, "symmetry": "Bu (⊥ b)", "relative_intensity": 2, "raman_active": false, "kinetic_energy": "C 58%, O 31%", "motion": "bends C₃H₇O₃ groups"}, {"frequency_cm-1": 811, "symmetry": "Ag", "relative_intensity": null, "raman_active": true, "kinetic_energy": "C 57%, O 33%", "motion": "bends C₃H₇O₃ groups"}, {"frequency_cm-1": 902, "symmetry": "Bg", "relative_intensity": null, "raman_active": true, "kinetic_energy": "C 48%, H 47%", "motion": "bends C₃H₇O₃ groups"}, {"frequency_cm-1": 911, "symmetry": "Au (∥ b)", "relative_intensity": 0, "raman_active": false, "kinetic_energy": "C 49%, H 46%", "motion": "bends C₃H₇O₃ groups"}, {"frequency_cm-1": 973, "symmetry": "Bg", "relative_intensity": null, "raman_active": true, "kinetic_energy": "H 37%, C 35%, O 28%"}, {"frequency_cm-1": 978, "symmetry": "Au (∥ b)", "relative_intensity": 0, "raman_active": false, "kinetic_energy": "H 37%, C 34%, O 28%"}, {"frequency_cm-1": 992, "symmetry": "Bu (⊥ b)", "relative_intensity": 3, "raman_active": false, "kinetic_energy": "C 44%, H 34%, O 21%", "motion": "bends C₃H₇O₃ groups"}, {"frequency_cm-1": 999, "symmetry": "Ag", "relative_intensity": null, "raman_active": true, "kinetic_energy": "C 46%, H 33%, O 21%", "motion": "bends C₃H₇O₃ groups"}, {"frequency_cm-1": 1059, "symmetry": "Bu (⊥ b)", "relative_intensity": 5, "raman_active": false, "kinetic_energy": "C 56%, O 30%", "motion": "stretches C–O"}, {"frequency_cm-1": 1071, "symmetry": "Ag", "relative_intensity": null, "raman_active": true, "kinetic_energy": "C 54%, O 27%, H 19%", "motion": "stretches C–O"}, {"frequency_cm-1": 1125, "symmetry": "Bg", "relative_intensity": null, "raman_active": true, "kinetic_energy": "C 52%, H 33%, O 16%"}, {"frequency_cm-1": 1127, "symmetry": "Au (∥ b)", "relative_intensity": 0, "raman_active": false, "kinetic_energy": "C 49%, H 36%, O 15%"}, {"frequency_cm-1": 1144, "symmetry": "Bu (⊥ b)", "relative_intensity": 4, "raman_active": false, "kinetic_energy": "C 55%, H 28%, O 17%"}, {"frequency_cm-1": 1158, "symmetry": "Ag", "relative_intensity": null, "raman_active": true, "kinetic_energy": "C 52%, H 26%, O 22%", "motion": "stretches C–O"}, {"frequency_cm-1": 1194, "symmetry": "Au (∥ b)", "relative_intensity": 2, "raman_active": false, "kinetic_energy": "H 94%", "motion": "bends C₃H₇O₃ groups"}, {"frequency_cm-1": 1195, "symmetry": "Bg", "relative_intensity": null, "raman_active": true, "kinetic_energy": "H 94%", "motion": "bends C₃H₇O₃ groups"}, {"frequency_cm-1": 1233, "symmetry": "Bu (⊥ b)", "relative_intensity": 4, "raman_active": false, "kinetic_energy": "H 96%", "motion": "bends C₃H₇O₃ groups"}, {"frequency_cm-1": 1235, "symmetry": "Ag", "relative_intensity": null, "raman_active": true, "kinetic_energy": "H 95%", "motion": "bends C₃H₇O₃ groups"}, {"frequency_cm-1": 1265, "symmetry": "Bg", "relative_intensity": null, "raman_active": true, "kinetic_energy": "H 90%", "motion": "bends C₃H₇O₃ groups"}, {"frequency_cm-1": 1273, "symmetry": "Au (∥ b)", "relative_intensity": 0, "raman_active": false, "kinetic_energy": "H 90%", "motion": "bends C₃H₇O₃ groups"}, {"frequency_cm-1": 1274, "symmetry": "Ag", "relative_intensity": null, "raman_active": true, "kinetic_energy": "H 92%", "motion": "bends C₃H₇O₃ groups"}, {"frequency_cm-1": 1283, "symmetry": "Bu (⊥ b)", "relative_intensity": 0, "raman_active": false, "kinetic_energy": "H 91%", "motion": "bends C₃H₇O₃ groups"}, {"frequency_cm-1": 1313, "symmetry": "Bg", "relative_intensity": null, "raman_active": true, "kinetic_energy": "H 69%, C 31%", "motion": "bends C₃H₇O₃ groups"}, {"frequency_cm-1": 1320, "symmetry": "Au (∥ b)", "relative_intensity": 0, "raman_active": false, "kinetic_energy": "H 67%, C 32%", "motion": "bends C₃H₇O₃ groups"}, {"frequency_cm-1": 1338, "symmetry": "Bu (⊥ b)", "relative_intensity": 2, "raman_active": false, "kinetic_energy": "H 81%, C 18%", "motion": "bends C₃H₇O₃ groups"}, {"frequency_cm-1": 1340, "symmetry": "Ag", "relative_intensity": null, "raman_active": true, "kinetic_energy": "H 79%, C 20%", "motion": "bends C₃H₇O₃ groups"}, {"frequency_cm-1": 1368, "symmetry": "Bu (⊥ b)", "relative_intensity": 2, "raman_active": false, "kinetic_energy": "H 83%, C 17%", "motion": "bends C₃H₇O₃ groups"}, {"frequency_cm-1": 1378, "symmetry": "Ag", "relative_intensity": null, "raman_active": true, "kinetic_energy": "H 80%, C 20%", "motion": "bends C₃H₇O₃ groups"}, {"frequency_cm-1": 1378, "symmetry": "Bg", "relative_intensity": null, "raman_active": true, "kinetic_energy": "H 79%, C 20%", "motion": "bends C₃H₇O₃ groups"}, {"frequency_cm-1": 1379, "symmetry": "Au (∥ b)", "relative_intensity": 1, "raman_active": false, "kinetic_energy": "H 79%, C 20%", "motion": "bends C₃H₇O₃ groups"}, {"frequency_cm-1": 1475, "symmetry": "Au (∥ b)", "relative_intensity": 0, "raman_active": false, "kinetic_energy": "H 92%", "motion": "bends C₃H₇O₃ groups"}, {"frequency_cm-1": 1480, "symmetry": "Bg", "relative_intensity": null, "raman_active": true, "kinetic_energy": "H 92%", "motion": "bends C₃H₇O₃ groups"}, {"frequency_cm-1": 1493, "symmetry": "Bu (⊥ b)", "relative_intensity": 0, "raman_active": false, "kinetic_energy": "H 93%", "motion": "bends C₃H₇O₃ groups"}, {"frequency_cm-1": 1503, "symmetry": "Ag", "relative_intensity": null, "raman_active": true, "kinetic_energy": "H 93%", "motion": "bends C₃H₇O₃ groups"}, {"frequency_cm-1": 1547, "symmetry": "Bu (⊥ b)", "relative_intensity": 0, "raman_active": false, "kinetic_energy": "H 85%", "motion": "bends C₃H₇O₃ groups"}, {"frequency_cm-1": 1557, "symmetry": "Ag", "relative_intensity": null, "raman_active": true, "kinetic_energy": "H 86%", "motion": "bends C₃H₇O₃ groups"}, {"frequency_cm-1": 1559, "symmetry": "Bg", "relative_intensity": null, "raman_active": true, "kinetic_energy": "H 84%", "motion": "bends C₃H₇O₃ groups"}, {"frequency_cm-1": 1566, "symmetry": "Au (∥ b)", "relative_intensity": 0, "raman_active": false, "kinetic_energy": "H 85%", "motion": "bends C₃H₇O₃ groups"}, {"frequency_cm-1": 2265, "symmetry": "Bg", "relative_intensity": null, "raman_active": true, "kinetic_energy": "H 91%", "motion": "stretches O–H"}, {"frequency_cm-1": 2267, "symmetry": "Au (∥ b)", "relative_intensity": 100, "raman_active": false, "kinetic_energy": "H 91%", "motion": "stretches O–H"}, {"frequency_cm-1": 2478, "symmetry": "Bu (⊥ b)", "relative_intensity": 54, "raman_active": false, "kinetic_energy": "H 92%", "motion": "stretches O–H"}, {"frequency_cm-1": 2484, "symmetry": "Ag", "relative_intensity": null, "raman_active": true, "kinetic_energy": "H 92%", "motion": "stretches O–H"}, {"frequency_cm-1": 2822, "symmetry": "Ag", "relative_intensity": null, "raman_active": true, "kinetic_energy": "H 93%", "motion": "stretches C–H"}, {"frequency_cm-1": 2824, "symmetry": "Bu (⊥ b)", "relative_intensity": 3, "raman_active": false, "kinetic_energy": "H 93%", "motion": "stretches C–H"}, {"frequency_cm-1": 2904, "symmetry": "Au (∥ b)", "relative_intensity": 5, "raman_active": false, "kinetic_energy": "H 95%", "motion": "stretches C–H symmetrically"}, {"frequency_cm-1": 2909, "symmetry": "Bg", "relative_intensity": null, "raman_active": true, "kinetic_energy": "H 95%", "motion": "stretches C–H"}, {"frequency_cm-1": 2910, "symmetry": "Bu (⊥ b)", "relative_intensity": 4, "raman_active": false, "kinetic_energy": "H 95%", "motion": "stretches C–H symmetrically"}, {"frequency_cm-1": 2916, "symmetry": "Ag", "relative_intensity": null, "raman_active": true, "kinetic_energy": "H 94%", "motion": "stretches C–H"}, {"frequency_cm-1": 2932, "symmetry": "Bg", "relative_intensity": null, "raman_active": true, "kinetic_energy": "H 91%", "motion": "stretches C–H antisymmetrically"}, {"frequency_cm-1": 2944, "symmetry": "Au (∥ b)", "relative_intensity": 0, "raman_active": false, "kinetic_energy": "H 91%", "motion": "stretches C–H antisymmetrically"}, {"frequency_cm-1": 2948, "symmetry": "Ag", "relative_intensity": null, "raman_active": true, "kinetic_energy": "H 92%", "motion": "stretches C–H"}, {"frequency_cm-1": 2948, "symmetry": "Bu (⊥ b)", "relative_intensity": 5, "raman_active": false, "kinetic_energy": "H 91%", "motion": "stretches C–H antisymmetrically"}]}, "ground_state": {"method": "r²SCAN+rVV10", "program": "dft", "energy_above_hull_meV_per_atom": 167, "magnetic_order": "none"}, "notes_on_the_results": {"notes": ["The Born charges, as means over directions and each element's atoms, are 1.21 for K, 0.16 for H, 0.65 for C and −1.41 for O. A line's dipole needn't follow from the mean Born charges, since their principal values run from −0.40 to 2.04 for H, from 0.19 to 1.38 for C and from −2.04 to −0.77 for O.", "A proton lies in a short hydrogen bond, which harmonic vibrations describe poorly."]}, "run_times": {"this_property": ["r²SCAN+rVV10 finite-difference Γ-point phonons with their ground state (28 atoms, 36 k-points): 84 s on 16 vCPUs (AMD EPYC).", "r²SCAN DFPT permittivity and Born charges with their ground state (28 atoms, 36 k-points, further k-points of its own for the field's response): 10 s on 16 vCPUs (AMD EPYC).", "Together these used 25 vCPU-minutes."]}}